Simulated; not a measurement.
{"formula": "MgCdTe2", "space_group": "R3m", "property": "point defect", "of": {"defect": "N on Te's site", "site": ["Te", "3a", 0, 0, 0.3725]}, "method": {"name": "r²SCAN+rVV10 supercell at one k-point, searched from several starting structures in PBEsol, corrected for its size, and set against HSE06's band edges", "program": "VASP 6.6.1, with our DFT code for the band edges and the permittivity, and pydefect 0.10.1 for the correction", "known_error": "Twenty-four acceptors' levels were 0.26 eV from measured ones on average, and mostly too deep; formation energies were 0.5 eV off for Schottky and Frenkel pairs, nearly all in halides, and a like calculation of neutral oxygen vacancies was 0.8 eV off."}, "notes": ["Charges from +3 to −1 were calculated, in a supercell of 48 atoms whose images lie 12.1 Å apart. There, at one mean-value k-point, away from Γ, VASP relaxed 15 defect structures with PBEsol, and then, with r²SCAN+rVV10, the best at each charge that the defect held. A relaxation stops, often at its first step in the second functional, once it is predicted to gain under 4 meV more in the first or 8 meV in the second, and that gain is counted. One that runs out of steps may have up to 50 meV left. The size correction (after Kumagai and Oba) uses a static permittivity of 8.6 to 8.7 by axis. Of two sites it is on the one that is lowest at a charge of −1, by 0.67 eV in PBEsol. Its other charges were started only there, and on another site its levels may differ.", "N₂ is taken as no richer than at 1000 K and 1 bar, and all else is at 0 K.", "Only the nearest neighbours are listed, so longer bonds may be left out.", "The remaining notes are on the crystal's structure and ground state.", "The gap in r²SCAN+rVV10 is typically 20 to 30% too narrow, by our tests.", "With spin–orbit coupling a gap in r²SCAN+rVV10 is usually too narrow, so it needn't be nearer the real one than the gap without."], "caution": "Some of these results are doubtful; see the notes after them.", "values": {"host_band_gap_eV": 2.22, "stable_charges": [0, -1], "transition_levels": [{"charges": "0/-1", "above_valence_band_eV": 0.11, "below_conduction_band_eV": 2.11, "kind": "shallow acceptor"}], "formation_energy_with_fermi_level_at_valence_band_top_eV": {"+1": 3.03, "0": 2.88, "-1": 2.99}, "formation_energy_with_fermi_level_in_mid_gap_eV": 1.89, "growth_for_these_energies": {"favours_the_defect": "most", "chemical_potentials_from_elements_at_0_K_eV": {"N": -1.03, "Te": -1.03}, "in_equilibrium_with": ["elemental Cd", "N₂ gas at 1000 K and 1 bar", "solid MgTe from the Materials Project"]}}, "structure": {"cell": {"a": 4.585, "c": 22.399}, "sites": [["Mg", "3a", 0, 0, 0], ["Cd", "3a", 0, 0, 0.4986], ["Te", "3a", 0, 0, 0.3725], ["Te", "3a", 0, 0, 0.8755]], "relaxed_in": "r²SCAN+rVV10", "starting_structure": "a calculated one from the Alexandria database"}, "ground_state": {"method": "r²SCAN+rVV10", "program": "our DFT code", "energy_above_hull_meV_per_atom": 2, "magnetic_order": "none"}, "notes_on_the_results": {"notes": ["Aligned by the mean electrostatic potential, HSE06's valence-band top lies 0.25 eV below r²SCAN+rVV10's, and its conduction-band bottom 0.13 eV above r²SCAN+rVV10's, whose gap is 1.84 eV with the supercell's settings. These values leave out spin–orbit coupling, which narrows the ground state's gap by 0.26 eV. Unless it is said below, a deep level stays put while those edges move, so its depth changes by that edge's shift.", "The level (0/−1) is shallow: no deeper state of its hole was found by a search that began in PBEsol, and a hydrogen-like model with a calculated band mass of 0.59 free-electron masses binds it by roughly 0.11 eV. No positive state was found to be stable in the gap (though the crossing (+1/−1) lies only 0.02 eV inside the valence band).", "At a charge of −1, it has 3 Mg at 2.04 Å and 1 Cd at 2.22 Å, where Te had 3 Mg at 2.79 Å and 1 Cd at 2.82 Å, and 3 Mg atoms have moved 0.7 Å towards the defect's site.", "At a charge of +1 it or the atoms near it can rearrange, but the best such structure that was found misses being stable by 0.15 eV where it comes nearest: it has 3 Mg at 2.09 Å and 1 Te at 2.17 Å, where Te had 3 Mg at 2.79 Å and 1 Cd at 2.82 Å (of which 1 Cd is now 4.96 Å away), and lies 1.3 Å off the site, and one Te atom has moved 1.2 Å towards the defect's site.", "These energies put the crystal 2 meV per atom above its competing phases of other formulas, which is within the functional's error, so it is taken as level with them, which narrows the chemical potentials' range or fixes them.", "With the Fermi level at the valence-band top, the formation energy is 4.06 eV at a charge of +3 and 3.39 eV at +2. By these runs those charges are never stable, and in a larger cell the defect may not keep them."]}, "run_times": {"this_property": ["Our DFT code, r²SCAN single point, 2 runs (4 atoms): 4 s (64 k-points) and 8 s (256 k-points) on 4 vCPUs (AMD EPYC).", "Our DFT code, r²SCAN single point with band energies, 3 runs (4 atoms): from 4 s (196 k-points, bands at 4 k-points) to 11 s (64 k-points, bands at 68 k-points) on 4 vCPUs (AMD EPYC), summing to 20 s.", "Our DFT code, HSE06 single point (4 atoms, 64 k-points): 15 s on 16 vCPUs (AMD EPYC).", "Our DFT code, r²SCAN DFPT Γ-point phonons, permittivity and Born charges with their ground state (4 atoms, 108 k-points, 500-point k-mesh for the density and further k-points of its own for the field's response): 48 s on 4 vCPUs (AMD EPYC).", "pydefect, finite-size charge corrections, 17 runs: 2 to 4 s each on 4 vCPUs (AMD EPYC), summing to 45 s.", "Its runs, timed or not, include those on the perfect crystal, and any on an element, but not those behind its hull of competing phases."]}}